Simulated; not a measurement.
{"formula": "BaSrCa2Pt", "space_group": "P4/mmm", "property": "optical response and colour of a metal", "method": {"name": "r²SCAN", "program": "dft", "known_error": "In our tests on 21 metals, its reflectance near 633 nm missed the measured one by 4 percentage points in the median, but by 19 to 28 in copper, TiN and AuAl₂, and in an earlier test by 38 in VN."}, "notes": ["The spectrum is that of independent particles, without local fields or spin–orbit coupling. The free electrons' damping isn't calculated, but taken as 0.1 eV. The transitions between bands are smeared by 0.1 eV, and their lifetimes, which would smooth peaks and dips, are left out.", "A reflectance is a flat surface's at normal incidence, and the colour is that of its mirror reflection in daylight. They and ε are means over polarisations. The film is free-standing and has that mean ε, and the sunlight is AM1.5G. The sphere is far smaller than the wavelength, and a value for a range is a mean over photon energy. The dip is the lowest clear local minimum from 390 to 750 nm, and its place is only rough.", "The lowest plasmon is taken as the first energy at which ε₁ rises through zero with an ε₂ under 2, or under 5 if that zero is sharp. The strongest peak of energy loss can lie far higher."], "structure": {"cell": {"a": 5.789, "c": 6.18}, "sites": [["Ba", "1a", 0, 0, 0], ["Sr", "1c", 0.5, 0.5, 0], ["Ca", "2e", 0, 0.5, 0.5], ["Pt", "1b", 0, 0, 0.5]], "relaxed_in": "r²SCAN", "starting_structure": "a calculated one from the Alexandria database"}, "values": {"unscreened_plasma_energy_of_free_electrons_eV": 2.97, "polarisation_of_plasmon_and_onset": "none, as they are those of the mean ε", "lowest_plasmon_eV": 7.13, "interband_onset_eV": null, "reflectance_percent": {"450 nm": 37, "550 nm": 56, "633 nm": 62, "650 nm": 64}, "permittivity_at_633_nm": {"ε1": -6.2, "ε2": 7.1}, "dip_in_reflectance": {"wavelength_nm": 410, "reflectance_percent": 30}, "interband_ε2": {"0.5 eV": 28, "0.75 eV": 33, "1 eV": 33, "1.25 eV": 20, "1.5 eV": 15, "2 eV": 6.8, "3 eV": 4.4, "5 eV": 2.7}, "plasmonic_quality_−ε1/ε2_at_633_nm": 0.88, "colour_CIELAB": {"L*": 79, "a*": -3, "b*": 19, "C*": 19}, "sunlight_absorbed_by_an_opaque_piece_percent": 42, "daylight_through_a_10_nm_film_percent": 54, "width_of_hyperbolic_range_eV": 0.0, "absorption_of_a_small_sphere_in_water_um2_per_um3": {"400 to 700 nm": 44, "700 to 1350 nm": 7.6}, "mean_interband_ε2_from_800_to_2500_nm": 26}, "ground_state": {"method": "r²SCAN", "program": "dft", "energy_above_hull_meV_per_atom": 67, "magnetic_order": "none"}, "notes_on_the_results": {"notes": ["The free electrons' plasma energy is 2.97 eV (2.9 across c and 3.0 along c). The mean ε₁ first rises through zero at 0.62 eV, but with an ε₂ of 32 that is too damped to count as a plasmon. The lowest zero that is sharp, or has little loss, is the plasmon at 7.13 eV. By axis, the lowest plasmons are: 5.39 eV (a zero at 0.67 eV is too damped) across c and 7.67 eV (a zero at 0.59 eV is too damped) along c.", "Up to 8 eV, the mean ε₂ of the transitions between bands has local peaks of 36 at 0.9 eV, 5.5 at 3.4 eV and 2.7 at 5.7 eV. It is already over 1 at 0.3 eV, the lowest energy that is looked at, so no onset is given. A clear window, in which it stays under 1 just above the plasmon, is looked for only where the plasmon lies under 5 eV.", "At 633 nm, by axis, ε is −7.5 + 6.1i across c and −3.8 + 9.1i along c. Depending on the polarisation, it reflects 67% across c and 51% along c, a contrast of 16 points.", "Between 0.5 and 5 eV, a small sphere of it in water absorbs with its most prominent peak at 4.18 eV, where its cross-section for each volume is 115 μm² per μm³ and ε is −1.7 + 2.6i for the polarisation that absorbs most. The sphere's plasmon needs ε₁ near −3.5 and a small ε₂.", "From 7.08 eV to 7.66 eV, ε₁ is negative for one polarisation and positive for another, and that is the widest of several such stretches. But to count as hyperbolic it has to be larger in size than ε₂ in both, and no such range is 0.05 eV wide. Within that stretch it comes nearest at 7.48 eV, where ε is 0.39 + 1.4i across c and −0.29 + 1.3i along c."]}, "run_times": {"this_property": ["r²SCAN single point with independent-particle optics (5 atoms, 288 k-points, 144-point k-mesh for the optics, 110 bands, k·p interpolation between the k-points): 24 s on 4 vCPUs (AMD EPYC)."]}}